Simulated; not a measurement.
{"formula": "GdAsO", "space_group": "Imm2", "property": "relaxed structure and formation energy", "method": {"name": "r²SCAN", "program": "dft", "known_error": "On oxides and halides in our tests, it missed measured formation enthalpies by 0.07 eV per atom and volumes by 1% on average. Its competing phases and elements may have used any of our builds. Put on one zero, their energies agreed within 0.13 meV per atom in nine of ten, but about one magnetic run in fifty ended in another state."}, "notes": ["A learned potential took the relaxation's first steps, and DFT finished it. No distortion of lower symmetry was looked for, except any that an order of spins or orbitals brings, so the crystal may be unstable against one.", "The hull is built from a list of measured and predicted phases of these elements, in the same method. Most of those were relaxed by a learned potential and then loosely by DFT, which in a few left the potential's cell as it was.", "The states at the Fermi level are averaged over about 0.1 eV.", "A label such as As1 counts that element's sites, in the structure's order.", "Our list of phases has no other structure of this formula, so none was compared.", "Without a U, r²SCAN can turn an insulating oxide or halide with moments into a metal.", "r²SCAN can choose the wrong magnetic order in a metal."], "values": {"formation_energy_eV_per_atom": -2.477, "energy_above_hull_meV_per_atom": 0, "cohesive_energy_eV_per_atom": 5.72, "band_gap_eV": 0.0, "states_at_fermi_level_per_eV_per_atom": 0.11, "unenhanced_sommerfeld_coefficient_mJ_per_K2_per_mol_of_atoms": 0.26, "density_g_per_cm3": 7.2, "volume_Å3_per_atom": 19.08, "magnetic_order": "antiferromagnetic", "kind_of_order_is_decided_in_this_method": true, "net_moment_μB_per_formula_unit": 0.0, "dimensions_of_bonding": 3, "is_polar": true, "nearest_neighbours_Å": {"Gd–O": 2.28, "As–As": 2.56}, "neighbours": {"Gd": "4 O (2 at 2.28 and 2 at 2.29 Å) and 4 As (1 at 3.19 and 3 at 3.20 Å) [distorted GdO₄As₄ cube]", "As1": "2 As at 2.56 Å (101° apart) and 4 Gd (2 at 3.19 and 2 at 3.20 Å)", "As2": "2 As at 2.56 Å (101° apart) and 4 Gd at 3.20 Å", "O": "4 Gd (2 at 2.28 and 2 at 2.29 Å)"}, "shortest_distances_of_other_pairs_Å": {"Gd–Gd": 3.6}, "lowest_mixture_of_other_formulas": [{"formula": "Gd2O3", "space_group": "Ia-3", "share_of_atoms": 0.556, "formation_energy_eV_per_atom": -3.722, "structure_is_from": "the Materials Project"}, {"formula": "GdAs", "space_group": "Fm-3m", "share_of_atoms": 0.222, "formation_energy_eV_per_atom": -1.746, "structure_is_from": "the Materials Project"}, {"formula": "As", "share_of_atoms": 0.222}], "energy_above_that_mixture_meV_per_atom": -21}, "structure": {"cell": {"a": 3.962, "b": 14.418, "c": 4.009}, "sites": [["Gd", "4d", 0, 0.1725, 0], ["As", "2a", 0, 0, 0.5035], ["As", "2b", 0, 0.5, 0.4092], ["O", "4d", 0, 0.249, 0.5007]], "relaxed_in": "r²SCAN", "before_relaxation": {"source": "a guess, made by putting other elements into another crystal's structure, and relaxing or resizing it with learned potentials", "space_group": "Imm2", "cell": {"a": 3.948, "b": 14.443, "c": 4.014}, "sites": [["Gd", "4d", 0, 0.1727, 0], ["As", "2a", 0, 0, 0.4964], ["As", "2b", 0, 0.5, 0.4038], ["O", "4d", 0, 0.2487, 0.5006]]}}, "notes_on_the_results": {"notes": ["Through its 4 As and 4 O, Gd shares a face with 1 Gd, edges with 8 Gd, and corners with 4 Gd.", "The formation energy is relative to ferromagnetic hcp Gd, black As (not its usual form) and O₂ molecules.", "The relaxed crystal is itself among the listed phases, one built by analogy with a form of CeAsO.", "Its electrons could fill whole bands, but these overlap the next by at least 1.06 eV."]}, "run_times": {"relaxation_and_ground_state": ["The learned potential PET-OMat, first guess at the structure, which DFT may not use (6 atoms): 10 s on 4 vCPUs (AMD EPYC).", "r²SCAN single point, 7 runs (6 atoms, spin-polarised): from 21 s (72 k-points) to 50 s (800 k-points) on 4 vCPUs (Intel Xeon), summing to 3.5 min.", "r²SCAN single point, 9 runs (12 atoms, spin-polarised): from 9 s (200 k-points, light settings) to 50 s (400 k-points) on 16 vCPUs, summing to 3.6 min.", "r²SCAN relaxation, 3 runs (spin-polarised): from 20 s (6 atoms, 336 k-points, 7 steps) to 54 s (6 atoms, 800 k-points, 8 steps) on 16 vCPUs (Intel Xeon), summing to 1.9 min.", "r²SCAN single point with band energies (12 atoms, 400 k-points, bands at 190 k-points, spin-polarised): 90 s on 16 vCPUs (Intel Xeon).", "Together these used 2.1 vCPU-hours."]}}